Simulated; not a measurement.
{"step": "SiClOH* → SiOH* + Cl*", "face": "tetragonal MoSi₂(110)", "about": "Part of a network of reactions for the thermal atomic layer deposition of MoSi2 on itself. The slab was cut from the crystal at rev-vdW-DF2's lattice (a = 3.215, c = 7.867 Å), and is 6.8 Å thick, with its lowest 50% of atoms held and Mo and Si outermost. In rev-vdW-DF2 its surface energy is 8% above that of the lowest face that was tried, (112), at chemical potentials midway between those of the film's equilibria with its two neighbouring solids. In rev-vdW-DF2's tests of this slab with Cl, CO and an adatom, a finer k-mesh than the energies' moved an energy of adsorption by up to 0.005 eV (0.2%), a wider cell (where the site was the same) by 0.007 eV (0.3%), and more held layers by 0.04 eV (2.1%), where the percentages are of those energies' mean size. The film is taken to be this form of the crystal, though it may grow in another, or be amorphous.", "method": "Plane-wave PAW DFT in our DFT code. rev-vdW-DF2 made the structures and vibrations, from starts that learned potentials proposed, and r²SCAN+rVV10, optB88-vdW and RPBE are single points on those structures. optB88-vdW is close kin to rev-vdW-DF2, so their agreement shows little, and RPBE has no dispersion, so it binds large fragments too weakly. A star marks what is adsorbed. Each fragment is alone in its cell on a clean face, where a film that grows is crowded and rough. Energies are electronic, with no zero-point energy unless they say so. The slab is Mo28Si56, with its lowest 42 atoms held, in a cell of 1.25 nm² by 25 Å, with a dipole correction. Its k-mesh is 2×2 shifted for structures and 3×3 for energies, which are extrapolated from a Gaussian smearing of 0.2 eV. Each energy had a search for lower electronic states. rev-vdW-DF2's also tested for a magnet, and the other methods have spin only where it found one. Wavenumbers are with the slab held still, so by the reduced mass the stretch of a bond to one of its atoms is too low, by up to about half where that atom is much the lighter. Reactants and products are each at their lowest found, and apart, from runs that aren't among those timed here. Atoms count as bonded within 1.22 times the sum of their covalent radii plus 0.1 Å, and hollows of different stacking aren't told apart.", "search": "The learned potential PET-MAD began 18 scans and 40 guesses with the bonds half made, and refined the lowest, which it also tried at 24 other places. Another learned potential climbed from 32 copies of the lowest tops. DFT tried 4 of the lowest paths, and a lower one may exist. Moves between sites and conformers are taken to be faster than the step. One calculator jumped between all these structures, which is the likely cause of any warning on its trajectory's energy.", "known_errors": ["Against 15 barriers of small molecules on Ru, Rh, Ir and NiAl, derived from measurements (three are those of functionals that match molecular beams, one of them RPBE), the mean absolute error was 0.41 eV (46% of the mean size) in rev-vdW-DF2, 0.50 (55%) in r²SCAN+rVV10, 0.35 (39%) in optB88-vdW and 0.16 (18%) in RPBE. On average rev-vdW-DF2 put the 7 from the gas 0.56 eV (77%) too low, the 5 splittings on the surface 0.29 eV (31%) too low and the 3 recombinations 0.28 eV (22%) too high. In rev-vdW-DF2, 29 differences between them of over 0.2 eV (0.87 on average) were 58% off, and 86% had the right sign. So rev-vdW-DF2 missed our pass mark (0.2 eV and 25%, with differences under 50% off and 85% right in sign). RPBE met it. Trends between faces are barely tested. No measured case had a halogen, a precursor or a large ligand, or was on Mo or a silicide.", "A random 162 steps were searched again on PET-MAD alone, about three times as hard and from another seed. In rev-vdW-DF2 its top was over 0.1 eV lower (about 14% of a typical barrier) in 24, and that much higher in 11. Only 10 of the lower ones were converged saddles that lead to the products, and those were at most 0.5 eV lower.", "As a test of the program alone, VASP made r²SCAN+rVV10 single points on the same structures for 1099 steps of smaller fragments without spin. Its barriers differed from our DFT code's by a mean 0.004 eV (0.6% of their mean size), and by at most 0.03."], "outcome": "The top is a saddle that was converged on DFT's forces, with a negative curvature along its mode. DFT relaxations from its two sides gave the structures before and after it. Those could stop at 0.05 eV/Å, so either may be a shelf and no true minimum.", "top_above_the_reactants_eV": {"rev-vdW-DF2": -0.01, "r²SCAN+rVV10": -0.08, "optB88-vdW": 0.03, "RPBE": 0.15, "range": "0.23 eV, of values near zero (0.11 eV without RPBE)"}, "reaction_energy_eV": {"rev-vdW-DF2": -0.23, "r²SCAN+rVV10": -0.28, "optB88-vdW": -0.21, "RPBE": -0.12, "range": "0.16 eV, 76% of their mean size (0.07 eV without RPBE)", "signs": "agree"}, "rates": {"about": "By transition-state theory, at kT/h over the highest in free energy of the top and the two sides, with no tunnelling, diffusion or count of equivalent paths. Where two fragments meet, a constant is per site, and is to be multiplied by both coverages. The adsorbate's atoms vibrate harmonically on a rigid slab, with imaginary modes and those under 50 cm⁻¹ raised to that, which understates the entropy of what is loosely bound.", "°C": [200, 300, 400], "forward": {"rev-vdW-DF2_zero_point_change_to_the_top_eV": -0.02, "rev-vdW-DF2_prefactor_over_the_top_at_300_°C_per_s": "1.4e+12", "log10_rate_constant_per_s": {"rev-vdW-DF2": [12.4, 12.4, 12.3], "r²SCAN+rVV10": [13.0, 13.0, 12.9], "optB88-vdW": [12.0, 12.1, 12.1], "RPBE": [10.7, 11.0, 11.2], "range": [2.3, 2.0, 1.7], "range_without_RPBE": [1.0, 0.9, 0.8]}}, "backward": {"rev-vdW-DF2_zero_point_change_to_the_top_eV": 0.0, "rev-vdW-DF2_prefactor_over_the_top_at_300_°C_per_s": "1.3e+12", "log10_rate_constant_per_s": {"rev-vdW-DF2": [9.7, 10.1, 10.4], "r²SCAN+rVV10": [9.8, 10.4, 10.6], "optB88-vdW": [9.5, 10.0, 10.3], "RPBE": [9.2, 9.7, 10.0], "range": [0.6, 0.7, 0.6], "range_without_RPBE": [0.3, 0.4, 0.3]}}}, "in_rev-vdW-DF2": {"apart": {"SiClOH*": "Si to 1 Mo", "Cl*": "Cl to 1 Mo", "SiOH*": "Si to 2 Mo and 2 Si"}, "along_the_path": {"before": {"eV_against_the_top_on_the_structures_mesh": -0.03, "parting_Si3–Cl4_Å": 2.27, "bonded": "Si to 2 Mo and 2 Si; Cl to 1 Mo"}, "top": {"eV_against_the_top_on_the_structures_mesh": 0.0, "parting_Si3–Cl4_Å": 2.57, "bonded": "Si to 2 Mo and 2 Si; Cl to 1 Mo"}, "after": {"eV_against_the_top_on_the_structures_mesh": -0.21, "parting_Si3–Cl4_Å": 3.42, "bonded": "Si to 1 Mo and 2 Si; Cl to 1 Mo"}}, "at_the_top": {"bonds_to_the_slab_Å": {"Si3–Si(s)": [2.26, 2.26], "Si3–Mo(s)": [2.87, 2.93], "Cl4–Mo(s)": [2.55]}, "own_bonds_Å": {"O1–H2": 0.97, "O1–Si3": 1.65, "Si3–Cl4": 2.57}, "bader_charge_e": -0.59, "bader_charges_e": {"O1": -1.38, "H2": 0.58, "Si3": 0.84, "Cl4": -0.64}, "work_function_eV": {"clean": 4.45, "with_it": 4.65}, "d_band_centre_of_the_bonded_atoms_when_clean_eV": -0.11, "largest_move_of_a_slab_atom_Å": 0.22, "wavenumbers_cm-1": "80i 49 94 98 202 225 291 302 333 800 890 3650", "structure_Å": "O1 0.00 0.00 3.30; H2 -0.14 -0.71 3.95; Si3 -0.10 -0.48 1.73; Cl4 -0.56 -2.87 2.54; Si(s) 1.37 -0.72 0.02; Si(s) -1.54 -0.15 0.02; Mo(s) 0.34 1.79 -0.07; Mo(s) -0.53 -2.73 -0.01"}}, "notes": ["In r²SCAN+rVV10 the top lies below the reactants or the products, so the barrier is only the rise to the higher of those."], "run_times": ["a search for a fragment's poses with the learned potential PET-MAD (88 atoms): 821 s on 16 vCPUs (Intel Xeon).", "a search for a step's saddles with the learned potential PET-MAD (88 atoms): 983 s on 16 vCPUs (AMD EPYC).", "rev-vdW-DF2 search for a saddle and its ends in our DFT code, with the learned potential PET-MAD choosing the steps, 2 runs (88 atoms): 576 to 857 s each on 16 vCPUs (Intel Xeon).", "rev-vdW-DF2 relaxation of a slab in our DFT code (84 atoms): 23 s on 16 vCPUs (AMD EPYC).", "rev-vdW-DF2 single point on a slab in our DFT code, with a search for lower electronic states, 3 runs (84 to 88 atoms): 23 to 313 s each on 16 vCPUs (AMD EPYC).", "r²SCAN+rVV10 single point on a slab in our DFT code, with a search for lower electronic states, 2 runs (84 to 88 atoms): 89 to 368 s each on 16 vCPUs (AMD EPYC, Intel Xeon).", "optB88-vdW single point on a slab in our DFT code, with a search for lower electronic states, 2 runs (84 to 88 atoms): 34 to 102 s each on 16 vCPUs (AMD EPYC, Intel Xeon).", "RPBE single point on a slab in our DFT code, with a search for lower electronic states, 2 runs (84 to 88 atoms): 37 to 198 s each on 16 vCPUs (AMD EPYC, Intel Xeon).", "searches for saddles and their ends with a learned potential, and not DFT (88 atoms): 13 s on one shared H100.", "rev-vdW-DF2 force constants of an adsorbate by finite differences in our DFT code (88 atoms): 604 s on 16 vCPUs (Intel Xeon)."]}